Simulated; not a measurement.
{"reaction": "GaHEt2 → GaEt2 + H", "what": "Loss of H from diethylhydridogallium as a radical, in the gas", "ligands": {"Et": "ethyl"}, "about": "Each species is calculated as one uncharged molecule in vacuum, in its lowest form found, whatever its form in a real solid, liquid or vapour. Molecules are chosen to fill series, and some have never been made.", "series": ["Loss of H from MHEt2 as a radical, in the gas", "Loss of H from GaHZ2 as a radical, in the gas", "Loss of H from GaHₙEt₃₋ₙ as a radical, in the gas"], "method": {"program": "The DFT code, in Gaussian basis sets, with all electrons and scalar relativity (X2C).", "structures": "Shapes, conformers and spins were searched with the learned potential OrbMol-v2. The lowest few of each spin were then relaxed in PBE0-D3(BJ), which also gave the harmonic vibrations. That used x2c-TZVPPall on C and H, and the energies' basis on other atoms.", "energies": "Single points on those structures, each with a search for lower electronic states, in x2c-TZVPPall (quadruple zeta from K on) with added diffuse functions, and with no counterpoise correction. Open shells are unrestricted, and so is a singlet where that lowers it. Each species has the spin that is lowest in ωB97M-V, which is the main method. ωB97M(2) is a double hybrid.", "CCSD(T)": "On restricted Hartree–Fock orbitals, in x2c-TZVPPall, plus MP2's change on going to x2c-QZVPPall with added diffuse functions. Hf to Hg instead have cc-pwCVTZ-PP and cc-pwCVQZ-PP, with core potentials. The valence is correlated, with any shells just under it, and the rest is frozen. It isn't extrapolated to a complete basis.", "thermal_terms": "An ideal gas at 1 bar, of rigid rotors with PBE0-D3(BJ)'s unscaled harmonic vibrations. The entropy of modes under about 100 cm⁻¹ is damped by Grimme's formula. Only one conformer counts, so entropies and free energies of floppy molecules are rough. All the methods share these terms, and the spin–orbit shift.", "charges_and_bond_orders": "Intrinsic charges and spin populations come from the DFT code's own form of intrinsic atomic orbitals, and bond orders are Wiberg–Mayer indices in similar orbitals.", "spin_orbit_coupling": "Only degenerate radicals' first-order lowering is counted, from their PBE0 orbitals, or for a free atom from the DFT code's built-in PBE atom."}, "check_against_measurements": "This reaction counts as unchecked, as the check had too few cases like it. On 36 measured main-group bond enthalpies (nearly all to H, halogens or alkyls, and none of them to Ga or In), ωB97M-V is off by a mean of 10 kJ/mol (3.1%), and passes the marks that were set beforehand.", "check_of_the_search": "Of 139 random reactions that were searched again, with 2.5 times the effort and other random starts, 0 of 263 species and 2 of 32 saddles came out over 4 kJ/mol lower. The largest fall in a barrier was 41 kJ/mol (13%). The reaction enthalpies moved by a mean of 0.1 kJ/mol (0.04%). That leaves out 1 whose repeat hadn't ended.", "products_less_reactants": {"enthalpy_at_298_K_kJ_per_mol": {"ωB97M-V": 335.8, "PBE0-D3(BJ)": 320.9, "r²SCAN-D4": 324.5, "ωB97M(2)": 336.8, "CCSD(T)": 338.7}, "agreement": "The 5 values agree on its sign. They span 18 kJ/mol, or 5% of ωB97M-V's.", "its_parts_kJ_per_mol": {"ωB97M-V electronic energy": 350.5, "spin–orbit shift": 0.0, "PBE0-D3(BJ) zero-point energy": -20.1, "heating to 298 K": 5.4}, "PBE0-D3(BJ)_entropy_at_298_K_J_per_mol_K": 109, "ωB97M-V_Gibbs_energy_at_1_bar_kJ_per_mol": {"298 K": 303, "500 K": 281, "700 K": 258}, "D3(BJ)_dispersion's_part_of_PBE0's_value_kJ_per_mol": 1.5}, "the_broken_bond_in_PBE0-D3(BJ)": {"ligand": "H", "distances_Å": {"Ga–H": 1.568}, "bond_order": 0.92, "relaxed_force_constant_N_per_m": 212, "ligand's_intrinsic_charge_e": -0.17, "ligand's_Bader_charge_e": -0.42, "electronic_energy_to_part_the_unrelaxed_fragments_kJ_per_mol": 337, "their_relaxation_afterwards_kJ_per_mol": {"the rest": -2, "the ligand": 0}}, "ceilings_on_the_rate": {"method": "A rough ceiling, as no path was searched: the equilibrium constant, times the rate at which the two products would rejoin if every collision of hard spheres 5 Å across did so, and at most kT/h. A barrier to rejoining, a change of spin or the need to line up makes the real rate lower, perhaps by powers of ten. It's the forward rate alone, in the high-pressure limit, so a small molecule at a reactor's pressure can be far slower, and a surface far faster. The rates aren't checked against measurements, and an error of 10 kJ/mol changes one 8-fold at 300 °C. The methods share their entropies, whose error can be tenfold too, and isn't in the spread.", "200 °C": {"log10_of_the_rate_per_s": {"ωB97M-V": -20.7, "PBE0-D3(BJ)": -19.1, "r²SCAN-D4": -19.5, "ωB97M(2)": -20.9, "CCSD(T)": -21.1}, "spread_across_methods_in_powers_of_ten": 2.0, "in_ωB97M-V": {"set_by": "the products' parting", "ΔH_kJ_per_mol": 338, "log10_of_the_prefactor_of_exp(−ΔH/RT)_per_s": 16.5}}, "300 °C": {"log10_of_the_rate_per_s": {"ωB97M-V": -14.3, "PBE0-D3(BJ)": -12.9, "r²SCAN-D4": -13.2, "ωB97M(2)": -14.4, "CCSD(T)": -14.5}, "spread_across_methods_in_powers_of_ten": 1.6, "in_ωB97M-V": {"set_by": "the products' parting", "ΔH_kJ_per_mol": 338, "log10_of_the_prefactor_of_exp(−ΔH/RT)_per_s": 16.6}}, "400 °C": {"log10_of_the_rate_per_s": {"ωB97M-V": -9.7, "PBE0-D3(BJ)": -8.6, "r²SCAN-D4": -8.8, "ωB97M(2)": -9.8, "CCSD(T)": -9.9}, "spread_across_methods_in_powers_of_ten": 1.4, "in_ωB97M-V": {"set_by": "the products' parting", "ΔH_kJ_per_mol": 339, "log10_of_the_prefactor_of_exp(−ΔH/RT)_per_s": 16.6}}}, "species": [{"species": "GaHEt2", "name": "diethylhydridogallium", "formula": "C4H11Ga", "spin": "singlet", "starts_relaxed": {"by the learned potential": 32, "by DFT, until clearly higher": 3}, "in_PBE0-D3(BJ)": {"bonds_to_the_centre": [{"ligand": "H", "count": 1, "distances_Å": {"Ga–H": 1.568}, "bond_order": 0.92, "relaxed_force_constant_N_per_m": 212, "ligand's_intrinsic_charge_e": -0.17}, {"ligand": "Et", "count": 2, "distances_Å": {"Ga–C": 1.968}, "bond_order": 0.89, "relaxed_force_constant_N_per_m": 222, "ligand's_intrinsic_charge_e": -0.29}], "angles_degrees": {"C–Ga–C": [121], "C–Ga–H": [119, 120]}, "centre's_charge_e": {"intrinsic": 0.74, "Bader": 1.25}, "dipole_moment_D": 0.68, "highest_filled_level_eV": -7.02, "orbital_gap_eV": 6.04, "zero_point_energy_kJ_per_mol": 355.6, "entropy_at_298_K_J_per_mol_K": 382, "strongest_harmonic_infrared_bands_[cm⁻¹,km/mol]": [[562, 64], [641, 122], [1919, 265], [3033, 80], [3109, 69]], "atoms_Å": "Ga 0.000 0.000 0.000; H -1.226 0.073 0.975; C 1.336 1.103 -2.405; C 0.130 1.278 -1.491; H 1.360 1.849 -3.205; H 1.341 0.120 -2.883; H 2.276 1.191 -1.855; H -0.804 1.213 -2.061; H 0.118 2.283 -1.053; C 1.166 -2.307 1.461; C 1.389 -1.365 0.285; H 0.233 -2.865 1.358; H 1.972 -3.039 1.562; H 1.103 -1.762 2.406; H 1.483 -1.928 -0.652; H 2.344 -0.837 0.386"}}, {"species": "GaEt2", "name": "diethylgallium", "formula": "C4H10Ga", "spin": "doublet", "⟨S²⟩_in_ωB97M-V": 0.753, "starts_relaxed": {"by the learned potential": 32, "by DFT, until clearly higher": 3}, "in_PBE0-D3(BJ)": {"bonds_to_the_centre": [{"ligand": "Et", "count": 2, "distances_Å": {"Ga–C": 2.0}, "bond_order": 0.9, "relaxed_force_constant_N_per_m": 181, "ligand's_intrinsic_charge_e": -0.27}], "angles_degrees": {"C–Ga–C": [118]}, "centre's_charge_e": {"intrinsic": 0.54, "Bader": 0.78}, "centre's_intrinsic_spin_population": 0.74, "dipole_moment_D": 0.78, "highest_filled_level_eV": -4.82, "orbital_gap_eV": 2.89, "zero_point_energy_kJ_per_mol": 335.5, "entropy_at_298_K_J_per_mol_K": 376, "strongest_harmonic_infrared_bands_[cm⁻¹,km/mol]": [[501, 44], [3017, 41], [3033, 112], [3095, 46], [3113, 66]], "atoms_Å": "Ga 0.000 0.000 0.000; C 2.180 -1.614 -1.317; C 1.910 -0.413 -0.425; H 1.696 -1.507 -2.290; H 3.250 -1.757 -1.498; H 1.800 -2.536 -0.873; H 2.309 0.508 -0.867; H 2.406 -0.519 0.547; C -1.855 1.854 1.484; C -0.394 1.558 1.191; H -1.974 2.715 2.148; H -2.411 2.070 0.569; H -2.349 1.005 1.961; H 0.101 2.416 0.721; H 0.163 1.357 2.114"}}, {"species": "H", "name": "hydrogen atom", "formula": "H", "smiles": "[H]", "spin": "doublet", "⟨S²⟩_in_ωB97M-V": 0.75}], "run_times": ["search over shapes, conformers and spins, with the learned potential OrbMol-v2, 2 runs (15 to 16 atoms): 49 to 63 s each on 4 vCPUs (AMD EPYC).", "PBE0-D3(BJ) relaxations and vibrations, in the DFT code (16 atoms): 70 s on 8 vCPUs (AMD EPYC).", "single points in four functionals, with PBE0's charges and bond orders, in the DFT code (16 atoms): 46 s on 8 vCPUs (AMD EPYC).", "PBE0-D3(BJ) relaxations and vibrations, in the DFT code, 2 runs (1 to 15 atoms): 4 to 219 s each on 4 vCPUs (AMD EPYC, Intel Xeon).", "single points in four functionals, with PBE0's charges and bond orders, in the DFT code, 2 runs (1 to 15 atoms): 7 to 94 s each on 4 vCPUs (AMD EPYC, Intel Xeon).", "CCSD(T) in a triple-zeta basis, and MP2 in a quadruple-zeta one, in the DFT code, 2 runs (15 to 16 atoms): 55 to 260 s each on 16 vCPUs (AMD EPYC).", "CCSD(T) in a triple-zeta basis, and MP2 in a quadruple-zeta one, in the DFT code (1 atoms): 2 s on 4 vCPUs (AMD EPYC).", "PBE0-D3(BJ) single points of the two unrelaxed fragments, in the DFT code (15 atoms): 11 s on 4 vCPUs (AMD EPYC)."]}